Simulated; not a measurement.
{"formula": "ZrTi2Ru3", "space_group": "P4/mmm", "property": "Bader charges", "method": {"name": "r²SCAN, with Bader's analysis of the density", "program": "our DFT code", "known_error": "In our tests on over 100 crystals, our DFT code's and VASP's mean charges of an element differed by 0.01 e in the median, and by about 0.3 e at most, in perchlorates, where our DFT code's match a calculation with all the electrons."}, "notes": ["Sites are numbered by element in the order of the structure's list, and are given only where an element's atoms differ by 0.05 e or more.", "A Bader charge is not an oxidation state: in a salt it's usually smaller, and in an alloy it also counts how the atoms share the space.", "Our own script averages the atoms' charges, and gives any maximum of the density on a bond between two like atoms of a non-metal or metalloid to those atoms.", "Electrons between the atoms, as in an electride, count as an atom's unless the density has a maximum there."], "values": {"mean_charges_e": {"Zr": 1.51, "Ti": 1.45, "Ru": -1.47}, "charges_of_unlike_sites_e": {"Ru1": -1.43, "Ru2": -1.49}, "mean_basin_volumes_Å3": {"Zr": 12.6, "Ti": 9.3, "Ru": 20.3}}, "structure": {"cell": {"a": 3.13, "c": 9.422}, "sites": [["Zr", "1a", 0, 0, 0], ["Ti", "2g", 0, 0, 0.3388], ["Ru", "1d", 0.5, 0.5, 0.5], ["Ru", "2h", 0.5, 0.5, 0.1796]], "relaxed_in": "r²SCAN", "starting_structure": "a calculated one from the Alexandria database"}, "ground_state": {"method": "r²SCAN", "program": "our DFT code", "energy_above_hull_meV_per_atom": 38, "magnetic_order": "none"}, "run_times": {"this_property": ["Our DFT code, r²SCAN single point with Bader charges (6 atoms, 968 k-points): 10 s on 4 vCPUs (AMD EPYC)."]}}